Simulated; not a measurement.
{"formula": "Ti3VC2As2", "space_group": "P3m1", "property": "plasma frequency and Fermi velocity", "method": {"name": "r²SCAN", "program": "The DFT code and BoltzTraP2 26.3.1", "known_error": "In our tests on 28 metals, its plasma frequencies missed the measured ones by 13% in the median and were mostly too high, most of all in the magnets Fe and FeSn, at 1.7 and 2.6 times the measured."}, "notes": ["BoltzTraP2 interpolated the bands from 216 irreducible k-points. The sums over the Fermi surface are at 300 K, without spin–orbit coupling. The plasma frequency is Drude's, unscreened. All electrons are taken to have one mean free path λ, which isn't calculated. Correlations that make electrons heavier are left out."], "values": {"plasma_frequency_eV": 2.95, "rms_fermi_velocity_1e5_m_per_s": 2.64, "resistivity_times_mean_free_path_1e-16_ohm_m2": 16.2, "lowest_plasma_frequency_eV": 2.89, "highest_plasma_frequency_eV": 3.08, "resistivity_times_mean_free_path_along_best_axis_1e-16_ohm_m2": 14.4, "resistivity_times_mean_free_path_along_worst_axis_1e-16_ohm_m2": 17.3}, "structure": {"cell": {"a": 3.178, "c": 11.754}, "sites": [["Ti", "1a", 0, 0, 0], ["Ti", "1a", 0, 0, 0.3168], ["Ti", "1b", "1/3", "2/3", 0.5109], ["V", "1b", "1/3", "2/3", 0.8175], ["C", "1c", "2/3", "1/3", 0.4136], ["C", "1c", "2/3", "1/3", 0.9053], ["As", "1a", 0, 0, 0.6701], ["As", "1b", "1/3", "2/3", 0.1593]], "relaxed_in": "r²SCAN", "starting_structure": "a calculated one from the Open Quantum Materials Database"}, "ground_state": {"method": "r²SCAN", "program": "dft", "energy_above_hull_meV_per_atom": 7, "magnetic_order": "none"}, "notes_on_the_results": {"notes": ["The plasma frequency is 2.89 eV in the ab plane and 3.08 along c, with a root mean square of 2.95. On their own k-mesh, these sums have 0.62 states per eV and atom at the Fermi level.", "The resistivity times λ is 17.3 × 10⁻¹⁶ Ω m² in the ab plane and 14.4 along c, with a harmonic mean of 16.2."]}, "run_times": {"this_property": ["r²SCAN single point with band energies (8 atoms, 576 k-points, bands at 100 k-points): 18 s on 4 vCPUs (AMD EPYC).", "r²SCAN single point with band energies, 2 runs (8 atoms, 576 k-points): 10 s (bands at 216 k-points) and 15 s (bands at 320 k-points) on 16 vCPUs (AMD EPYC).", "BoltzTraP2, band interpolation and Boltzmann transport, 2 runs (8 atoms, 7 bands): 4 s (100 irreducible k-points) and 4 s (216 irreducible k-points) on 4 vCPUs (Intel Xeon).", "Together these used 8.4 vCPU-minutes."]}}